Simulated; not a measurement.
{"material": "amorphous SiO₂/largely crystalline HfO₂ with an oxide layer of Mo, at 10.9×10¹⁴ cations/cm²", "family": "thinner and thicker dipole layers between amorphous silica and largely crystalline hafnia", "design": {"dopant": "Mo", "codopant": null, "share": 50, "cations": 12}, "added_cations_1e14_per_cm2": {"Mo": 10.88}, "method": "Learned potentials made this structure. NEP89 quenched the two films, and PET-MAD relaxed them, and then, with every mass set to 25 u, melted the middle of the stack at 5000 K, held it at 3200 K for 4.5 ps, cooled it to 1400 K in 9 ps and then to 100 K, and relaxed it. r²SCAN at 500 eV (PAW, Γ point, dipole correction) then relaxed it for up to 12 steps, towards 0.12 eV/Å. Atoms tagged 0 stayed where the potentials put them, and those tagged 2 moved as one body. The undoped stacks' and crystalline oxides' values were calculated beforehand in the DFT code, with the same PAW files. A threshold shift is the vacuum step of a blank, which is the same stack with a layer of HfO₂, less this stack's. The blank's layer has as many cations as this one. What HSE06 adds to the blank is taken from a blank with eight. No cell was tested for whether bonds still join the silica to the hafnia.", "check_against_measurements": "At this dose the method failed its check. With La, Al and Y, mean shifts from the blank were 0.37 V off, where predicting no shift gives 0.29, though the three came out in the measured order. From the stack with no layer, which wasn't the check's zero, they were 0.20 V off. The measured values were interpolated or scaled from other doses, and the other elements and quantities are unchecked at this one. No measured shift was compared for Mo.", "limits": "There is no silicon channel, gate metal or fixed charge, and the layer was put at the interface by hand. The potentials have no explicit long-range electrostatics. PET-MAD's energies favour large dipoles more than r²SCAN's do, so it probably exaggerates differences between layers. The slab's free faces can set its gap. The melt's height is fixed by an assumed volume for each oxide, which the added thickness mostly repeats.", "note": "This is one small glass. Its step scatters from glass to glass by 0.6 to 1.2 V, depending on the layer, so only the mean of many is a prediction. A state's shares are as the DFT code divides it among the atoms, and another division would give other shares.", "zero_of_the_shifts": "The blank only adds HfO₂ to HfO₂, which should shift nothing, yet its vacuum step lies 0.41 ± 0.05 V from that of the stack with no layer, for an unknown cause. So the zero of these shifts is unsure by about that much, and those from the blank were mostly more negative than the measured ones.", "threshold_shift_of_all_cells_V": {"mean": -0.455, "standard_error": 0.092, "cells": 126, "mean_from_the_stack_with_no_layer": -0.041}, "r2SCAN": {"vacuum_step_hafnia_less_silica_eV": -0.982, "slab_gap_eV": 1.4, "highest_filled_state_shares": {"Si": 0.0, "O": 0.94, "Hf": 0.06, "Mo": 0.0}, "lowest_empty_state_shares": {"Si": 0.02, "O": 0.36, "Hf": 0.0, "Mo": 0.63}, "threshold_shift_V": -0.815, "largest_force_left_eV_per_angstrom": 0.102, "dopants": {"Mo": {"effective_coordination_number": 4.02, "oxygen_bond_angstrom": 1.794, "share_of_its_oxygens_on_Si": 0.09, "share_of_its_oxygens_on_Hf": 0.49}}, "Si_O_Si_bridges": 46, "oxygens_on_one_Si": 4, "O_O_bonds": 0}, "structure_from_the_learned_potentials": {"cell_angstrom": [10.5, 10.5, 34.0], "elements": "Si O Si O O O O Si Si Si O Si Si O O O O O Si O O O Si Si O O Si O O Si Si O Si O O O O O Si O O Si O O O O O Si Si O O O O Si Si O O O O O O Si Si O O O O Si O Si O O O Hf Hf O Hf Hf O Hf Hf O O O O O O O O O Hf Hf Hf O O O O O O O Hf Hf Hf Hf O O O O Hf O O O Hf O O Hf O O O O O Hf O O O O O Hf O O O O Hf O Hf Hf Hf Hf O O O O O Hf Mo O O O O Mo O O O Mo O O O O O O Mo O O Mo O Mo O Mo O O O O O O Mo O Mo O O O O Mo O O O O O O O Mo O Mo", "tags": "111110010000110110011101010101100001001110000101001011000001110010111011222111211211211111222111121211121212111112122212112122121112111112111221111111111111111111111111111111111111111111111111", "positions_angstrom": [[6.401, 6.931, 10.093], [2.043, 6.229, 14.354], [1.876, 4.282, 10.987], [3.263, 1.049, 12.47], [7.18, 0.37, 10.115], [4.228, 0.771, 6.411], [3.615, 0.023, 8.766], [10.113, 5.871, 10.404], [8.544, 1.323, 6.527], [1.654, 8.799, 7.031], [7.317, 7.693, 6.508], [6.32, 3.353, 6.563], [6.877, 5.451, 12.846], [7.159, 3.068, 10.417], [10.498, 6.438, 8.952], [7.934, 4.243, 12.682], [9.335, 7.035, 11.273], [3.289, 8.769, 6.862], [4.272, 9.977, 7.381], [6.805, 8.377, 10.757], [10.148, 5.461, 20.175], [0.836, 3.869, 15.0], [1.027, 1.058, 6.242], [5.801, 2.984, 9.59], [3.034, 5.487, 8.428], [4.816, 2.03, 10.484], [7.544, 6.204, 7.151], [0.941, 5.565, 11.259], [8.376, 9.32, 8.391], [4.782, 1.378, 11.996], [8.384, 3.494, 11.325], [3.107, 3.1, 7.537], [0.102, 6.146, 7.372], [7.594, 2.522, 5.978], [7.888, 10.376, 6.111], [5.442, 2.911, 15.668], [9.104, 5.886, 6.844], [1.35, 9.315, 8.573], [1.807, 1.418, 11.895], [9.779, 0.096, 10.31], [9.254, 4.505, 10.396], [2.081, 4.222, 8.072], [1.308, 1.248, 7.848], [0.946, 4.78, 7.065], [2.177, 1.953, 5.464], [1.64, 3.034, 11.976], [8.712, 1.345, 8.171], [6.94, 9.876, 11.377], [7.343, 9.203, 7.111], [6.665, 4.953, 6.57], [5.626, 10.484, 12.063], [1.139, 9.95, 5.984], [1.225, 5.851, 16.843], [4.067, 5.518, 9.668], [8.544, 0.18, 9.295], [5.803, 9.532, 7.503], [6.145, 2.661, 8.041], [0.892, 7.412, 6.723], [7.179, 6.339, 8.73], [9.122, 2.152, 11.808], [1.487, 3.728, 9.497], [5.0, 3.508, 14.199], [2.012, 0.276, 8.959], [4.918, 3.121, 5.726], [3.355, 4.943, 11.02], [10.025, 1.533, 5.882], [1.797, 0.917, 10.378], [9.55, 0.601, 11.849], [5.216, 4.454, 9.393], [3.613, 2.255, 6.237], [4.804, 6.961, 9.742], [0.186, 8.532, 13.194], [2.056, 9.674, 26.687], [9.062, 8.003, 27.817], [0.323, 5.566, 26.209], [2.552, 3.387, 17.028], [9.081, 2.664, 25.602], [2.315, 9.722, 17.369], [9.071, 4.577, 26.714], [3.754, 4.162, 23.038], [5.422, 7.517, 23.928], [7.312, 6.758, 27.945], [0.664, 6.196, 24.13], [7.174, 1.122, 25.412], [5.56, 1.611, 27.391], [3.9, 3.01, 21.304], [3.854, 8.775, 24.544], [5.257, 1.687, 23.761], [7.564, 4.293, 20.562], [5.799, 9.662, 23.47], [3.803, 0.275, 27.224], [7.304, 0.275, 27.236], [5.559, 8.011, 27.811], [7.056, 6.224, 24.273], [3.852, 3.664, 25.143], [0.701, 3.362, 21.296], [5.763, 4.234, 22.523], [3.814, 9.197, 28.527], [3.685, 0.384, 22.033], [9.062, 1.607, 27.407], [10.484, 0.212, 23.489], [2.086, 1.965, 21.503], [9.346, 7.327, 20.188], [3.823, 5.57, 26.207], [4.042, 6.03, 24.193], [2.061, 1.611, 27.389], [2.835, 7.905, 22.382], [2.051, 7.104, 26.01], [0.403, 5.472, 22.233], [3.667, 1.07, 25.395], [9.598, 7.676, 15.131], [0.684, 7.544, 21.195], [2.012, 2.677, 25.582], [5.573, 4.583, 26.704], [5.952, 6.902, 22.029], [0.302, 0.273, 27.234], [5.553, 7.103, 26.005], [3.812, 6.756, 27.948], [7.629, 6.785, 13.465], [0.308, 9.193, 28.536], [6.499, 5.888, 11.338], [7.1, 0.837, 23.293], [7.302, 9.196, 28.536], [2.125, 10.232, 23.874], [2.072, 4.581, 26.706], [0.313, 6.752, 27.954], [7.326, 3.633, 25.104], [7.327, 5.567, 26.207], [0.294, 3.656, 25.184], [0.028, 8.852, 23.99], [2.341, 2.59, 23.464], [5.561, 9.676, 26.675], [7.551, 5.327, 22.526], [0.724, 0.558, 21.731], [9.466, 3.59, 20.335], [5.808, 3.225, 20.663], [5.622, 2.664, 25.66], [2.058, 8.006, 27.816], [7.315, 7.306, 19.819], [6.829, 1.693, 21.504], [0.404, 1.14, 25.368], [9.065, 7.1, 26.009], [9.056, 9.67, 26.69], [1.798, 8.036, 24.152], [4.087, 9.079, 14.69], [9.44, 9.37, 19.794], [5.399, 2.474, 13.02], [2.662, 6.477, 19.707], [6.644, 5.808, 16.568], [1.426, 2.438, 17.962], [2.35, 5.187, 22.214], [9.825, 0.075, 15.018], [2.126, 9.219, 19.301], [9.436, 7.11, 13.153], [5.713, 4.937, 13.828], [8.304, 10.097, 12.33], [0.661, 8.685, 16.68], [2.109, 9.955, 14.969], [8.815, 6.787, 22.019], [10.141, 5.656, 13.465], [10.085, 6.508, 16.618], [8.897, 1.67, 19.771], [5.172, 5.322, 19.99], [8.299, 0.099, 20.406], [8.462, 10.143, 22.229], [3.978, 0.047, 23.716], [6.607, 0.701, 16.992], [5.291, 1.721, 17.105], [3.82, 0.693, 17.332], [8.962, 1.614, 23.769], [5.525, 2.605, 18.654], [1.043, 0.891, 17.16], [4.408, 8.333, 20.462], [5.213, 7.403, 18.22], [0.408, 9.312, 14.923], [3.638, 8.617, 13.127], [5.235, 6.719, 16.543], [9.248, 4.26, 22.544], [3.948, 5.546, 16.32], [9.405, 7.056, 18.142], [4.83, 0.119, 14.729], [2.204, 4.816, 15.296], [3.487, 8.428, 16.45], [9.184, 5.173, 16.171], [6.82, 10.153, 19.736], [5.51, 7.848, 15.069], [2.246, 1.888, 19.424], [0.52, 0.652, 12.575], [3.422, 3.759, 14.28], [5.595, 7.014, 20.113], [10.483, 3.345, 18.448], [2.427, 7.902, 20.563]]}, "structure_after_r2SCAN": {"cell_angstrom": [10.5, 10.5, 34.0], "elements": "Si O Si O O O O Si Si Si O Si Si O O O O O Si O O O Si Si O O Si O O Si Si O Si O O O O O Si O O Si O O O O O Si Si O O O O Si Si O O O O O O Si Si O O O O Si O Si O O O Hf Hf O Hf Hf O Hf Hf O O O O O O O O O Hf Hf Hf O O O O O O O Hf Hf Hf Hf O O O O Hf O O O Hf O O Hf O O O O O Hf O O O O O Hf O O O O Hf O Hf Hf Hf Hf O O O O O Hf Mo O O O O Mo O O O Mo O O O O O O Mo O O Mo O Mo O Mo O O O O O O Mo O Mo O O O O Mo O O O O O O O Mo O Mo", "tags": "111110010000110110011101010101100001001110000101001011000001110010111011222111211211211111222111121211121212111112122212112122121112111112111221111111111111111111111111111111111111111111111111", "positions_angstrom": [[6.412, 6.931, 10.112], [2.1, 6.268, 14.464], [1.891, 4.27, 10.984], [3.273, 1.043, 12.476], [7.183, 0.373, 10.118], [4.228, 0.771, 6.411], [3.615, 0.023, 8.766], [10.138, 5.895, 10.425], [8.544, 1.323, 6.527], [1.654, 8.799, 7.031], [7.317, 7.693, 6.508], [6.32, 3.353, 6.563], [6.919, 5.45, 12.883], [7.186, 3.081, 10.409], [10.498, 6.438, 8.952], [7.97, 4.243, 12.685], [9.403, 7.044, 11.35], [3.289, 8.769, 6.862], [4.272, 9.977, 7.381], [6.815, 8.385, 10.771], [10.185, 5.57, 20.386], [0.869, 3.944, 15.153], [1.027, 1.058, 6.242], [5.819, 2.988, 9.599], [3.034, 5.487, 8.428], [4.85, 2.052, 10.532], [7.544, 6.204, 7.151], [0.965, 5.555, 11.263], [8.376, 9.32, 8.391], [4.799, 1.396, 12.046], [8.412, 3.508, 11.317], [3.107, 3.1, 7.537], [0.102, 6.146, 7.372], [7.594, 2.522, 5.978], [7.888, 10.376, 6.111], [5.501, 2.932, 15.782], [9.104, 5.886, 6.844], [1.35, 9.315, 8.573], [1.821, 1.414, 11.898], [9.782, 0.09, 10.305], [9.263, 4.539, 10.397], [2.081, 4.222, 8.072], [1.308, 1.248, 7.848], [0.946, 4.78, 7.065], [2.177, 1.953, 5.464], [1.661, 3.031, 11.983], [8.712, 1.345, 8.171], [6.953, 9.889, 11.39], [7.343, 9.203, 7.111], [6.665, 4.953, 6.57], [5.655, 10.507, 12.101], [1.139, 9.95, 5.984], [1.243, 5.956, 16.946], [4.075, 5.516, 9.666], [8.544, 0.18, 9.295], [5.803, 9.532, 7.503], [6.145, 2.661, 8.041], [0.892, 7.412, 6.723], [7.179, 6.339, 8.73], [9.161, 2.166, 11.777], [1.495, 3.721, 9.495], [5.048, 3.513, 14.31], [2.012, 0.276, 8.959], [4.918, 3.121, 5.726], [3.367, 4.933, 11.013], [10.025, 1.533, 5.882], [1.8, 0.925, 10.376], [9.568, 0.609, 11.84], [5.231, 4.458, 9.399], [3.613, 2.255, 6.237], [4.815, 6.956, 9.764], [0.188, 8.568, 13.293], [2.087, 9.822, 26.917], [9.093, 8.15, 28.047], [0.354, 5.714, 26.438], [2.549, 3.522, 17.211], [9.114, 2.806, 25.832], [2.271, 9.82, 17.551], [9.103, 4.724, 26.944], [3.801, 4.301, 23.272], [5.467, 7.668, 24.166], [7.344, 6.905, 28.175], [0.702, 6.351, 24.34], [7.204, 1.271, 25.646], [5.592, 1.758, 27.621], [3.935, 3.137, 21.526], [3.895, 8.91, 24.767], [5.29, 1.845, 23.983], [7.59, 4.422, 20.782], [5.84, 9.815, 23.709], [3.834, 0.423, 27.454], [7.336, 0.422, 27.465], [5.591, 8.159, 28.04], [7.092, 6.367, 24.491], [3.88, 3.817, 25.377], [0.694, 3.477, 21.557], [5.791, 4.373, 22.726], [3.846, 9.345, 28.757], [3.721, 0.504, 22.27], [9.094, 1.754, 27.637], [10.533, 0.357, 23.724], [2.121, 2.127, 21.73], [9.341, 7.42, 20.356], [3.854, 5.717, 26.437], [4.078, 6.18, 24.412], [2.093, 1.758, 27.619], [2.79, 8.04, 22.588], [2.082, 7.251, 26.24], [0.431, 5.604, 22.457], [3.719, 1.236, 25.63], [9.644, 7.661, 15.22], [0.672, 7.682, 21.348], [2.041, 2.824, 25.818], [5.604, 4.731, 26.934], [5.966, 7.042, 22.244], [0.333, 0.42, 27.464], [5.584, 7.25, 26.234], [3.844, 6.903, 28.178], [7.681, 6.775, 13.52], [0.339, 9.34, 28.765], [6.526, 5.908, 11.379], [7.133, 0.99, 23.512], [7.333, 9.343, 28.766], [2.177, 10.377, 24.153], [2.103, 4.728, 26.936], [0.344, 6.899, 28.184], [7.356, 3.78, 25.337], [7.359, 5.715, 26.437], [0.326, 3.805, 25.414], [0.062, 9.011, 24.251], [2.382, 2.712, 23.694], [5.593, 9.823, 26.905], [7.568, 5.472, 22.74], [0.824, 0.662, 21.977], [9.486, 3.715, 20.565], [5.829, 3.359, 20.868], [5.651, 2.81, 25.899], [2.09, 8.154, 28.046], [7.306, 7.454, 20.012], [6.846, 1.836, 21.727], [0.428, 1.297, 25.603], [9.097, 7.247, 26.239], [9.087, 9.818, 26.92], [1.843, 8.202, 24.394], [4.076, 9.162, 14.852], [9.445, 9.469, 19.993], [5.382, 2.478, 13.106], [2.656, 6.594, 19.93], [6.655, 5.922, 16.757], [1.438, 2.556, 18.156], [2.374, 5.278, 22.448], [9.816, 0.108, 15.116], [2.129, 9.32, 19.463], [9.491, 7.099, 13.237], [5.78, 4.925, 13.892], [8.32, 10.121, 12.334], [0.643, 8.774, 16.802], [2.089, 10.019, 15.048], [8.82, 6.924, 22.19], [10.223, 5.649, 13.499], [10.082, 6.558, 16.77], [8.934, 1.787, 20.023], [5.178, 5.442, 20.23], [8.328, 0.208, 20.627], [8.499, 10.296, 22.45], [4.017, 0.208, 23.95], [6.559, 0.732, 17.212], [5.29, 1.814, 17.288], [3.786, 0.83, 17.474], [8.997, 1.764, 23.995], [5.531, 2.711, 18.827], [1.044, 1.003, 17.351], [4.397, 8.45, 20.679], [5.185, 7.492, 18.421], [0.402, 9.346, 15.027], [3.646, 8.654, 13.298], [5.24, 6.828, 16.744], [9.266, 4.414, 22.775], [3.956, 5.66, 16.465], [9.418, 7.13, 18.299], [4.801, 0.206, 14.832], [2.252, 4.876, 15.433], [3.468, 8.562, 16.622], [9.206, 5.201, 16.334], [6.83, 10.284, 19.977], [5.512, 7.964, 15.27], [2.258, 2.044, 19.63], [0.53, 0.652, 12.576], [3.473, 3.804, 14.439], [5.592, 7.142, 20.342], [10.497, 3.449, 18.647], [2.408, 8.028, 20.769]]}, "run_times": ["melt and quench of 2 cells with the learned potential PET-MAD, 64 runs (192 atoms): 2,609 to 7,186 s each on 4 vCPUs (AMD EPYC, Intel Xeon).", "r²SCAN relaxation, 127 runs (192 atoms): 134 to 1,825 s each on 16 vCPUs (AMD EPYC, Intel Xeon).", "HSE06 single point, 4 runs (192 atoms): 673 to 874 s each on 16 vCPUs (AMD EPYC)."]}